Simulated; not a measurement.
{"formula": "YPdAl", "space_group": "P-62m", "property": "vacancy", "of": {"defect": "Al vacancy", "charge": 0}, "method": {"name": "r²SCAN supercell, relaxed in a fixed cell", "program": "dft", "known_error": "In 25 pure metals the vacancy's energy was 0.3 eV from the measured one on average and up to 1.1 eV off; no alloy or metallic compound was checked, and of magnetic compounds only two oxides, whose O vacancies were 0.3 and 0.9 eV too high."}, "notes": ["It is in a supercell of 54 atoms that repeats every 10.9 Å.", "In the compound the chemical potential of Al is at most its element's, and wherever it is lower, the vacancy costs less by as much.", "The remaining notes are on the crystal's structure and ground state.", "A real form can lie above another if it is made at high pressure or temperature. DFT can also misrank two forms, as r²SCAN puts rutile above anatase, and hcp Co above bcc."], "caution": "The crystal's structure or ground state is in some doubt; see the notes after the results.", "values": {"formation_energy_with_its_atom_put_in_its_element_eV": 1.99, "the_same_with_no_atom_moved_eV": 2.15, "element_as": "fcc Al (space group Fm-3m)", "change_of_net_moment_muB": 0.0}, "structure": {"cell": {"a": 7.082, "c": 4.112}, "sites": [["Y", "3f", 0.4155, 0, 0], ["Pd", "1a", 0, 0, 0], ["Pd", "2d", "1/3", "2/3", 0.5], ["Al", "3g", 0.7661, 0, 0.5]], "relaxed_in": "r²SCAN", "starting_structure": "a calculated one from the Materials Project"}, "ground_state": {"method": "r²SCAN", "program": "dft", "energy_above_hull_meV_per_atom": 15, "magnetic_order": "none"}, "notes_on_the_results": {"notes": ["Relaxing moves the nearest atoms: 4 Pd by between 0.01 Å inwards and 0.20 Å outwards; 2 Al by 0.08 Å outwards.", "A learned potential (PET-OMat) gave DFT its first guess, and found no other low minimum by pushing the atoms around this vacancy.", "The remaining notes are on the crystal's structure and ground state.", "The crystal lies 15 meV per atom above another structure of this formula, one from the Materials Project in space group Pnma."]}, "run_times": {"this_property": ["The learned potential PET-OMat, relaxations of a supercell with a vacancy (53 atoms, 1 defect position): 20 s on 16 vCPUs (AMD EPYC).", "r²SCAN relaxation in a fixed cell, 2 runs (3×3×3 k-mesh): 67 s (53 atoms, 5 steps) and 96 s (54 atoms, 4 steps) on 16 vCPUs (Intel Xeon).", "r²SCAN single point, 5 runs: from 58 s (9 atoms, 1,050 k-points) to 4.4 min (53 atoms, 175 k-points) on 16 vCPUs (Intel Xeon), summing to 14 min.", "r²SCAN single point (9 atoms, 162 k-points): 22 s on 4 vCPUs (Intel Xeon).", "Together these used 4.5 vCPU-hours.", "Its runs, timed or not, include those on the perfect crystal, but not any shared ones behind its element's energy."]}}